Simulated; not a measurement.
{"formula": "Ba2ScPd7P3", "space_group": "I-4m2", "property": "plasma frequency and Fermi velocity", "method": {"name": "r²SCAN", "program": "The DFT code and BoltzTraP2 26.3.1", "known_error": "In our tests on 28 metals, its plasma frequencies missed the measured ones by 13% in the median and were mostly too high, most of all in the magnets Fe and FeSn, at 1.7 and 2.6 times the measured."}, "notes": ["BoltzTraP2 interpolated the bands from 572 irreducible k-points. The sums over the Fermi surface are at 300 K, without spin–orbit coupling. The plasma frequency is Drude's, unscreened. All electrons are taken to have one mean free path λ, which isn't calculated. Correlations that make electrons heavier are left out."], "structure": {"cell": {"a": 4.253, "c": 27.226}, "sites": [["Ba", "4e", 0, 0, 0.1636], ["Sc", "2a", 0, 0, 0], ["Pd", "2b", 0, 0, 0.5], ["Pd", "4e", 0, 0, 0.2924], ["Pd", "4f", 0, 0.5, 0.0667], ["Pd", "4f", 0, 0.5, 0.5673], ["P", "2c", 0, 0.5, 0.25], ["P", "4e", 0, 0, 0.388]], "relaxed_in": "r²SCAN", "starting_structure": "a calculated one, made by putting other elements into a structure from the Materials Project or the Crystallography Open Database and relaxing it with the learned potential PET-OMat"}, "values": {"plasma_frequency_eV": 3.32, "rms_fermi_velocity_1e5_m_per_s": 4.78, "resistivity_times_mean_free_path_1e-16_ohm_m2": 22.3, "lowest_plasma_frequency_eV": 1.45, "highest_plasma_frequency_eV": 3.93, "resistivity_times_mean_free_path_along_best_axis_1e-16_ohm_m2": 16.0, "resistivity_times_mean_free_path_along_worst_axis_1e-16_ohm_m2": 105}, "ground_state": {"method": "r²SCAN", "program": "dft", "energy_above_hull_meV_per_atom": 60, "magnetic_order": "none"}, "notes_on_the_results": {"notes": ["The plasma frequency is 3.93 eV in the ab plane and 1.45 along c, with a root mean square of 3.32. On their own k-mesh, these sums have 0.35 states per eV and atom at the Fermi level.", "The resistivity times λ is 16.0 × 10⁻¹⁶ Ω m² in the ab plane and 105 along c, with a harmonic mean of 22.3."]}, "run_times": {"this_property": ["r²SCAN single point with band energies (13 atoms, 243 k-points, bands at 40 k-points): 71 s on 4 vCPUs (Intel Xeon).", "r²SCAN single point with band energies, 6 runs (13 atoms, 243 k-points): from 27 s (bands at 106 k-points) to 85 s (bands at 320 k-points) on 16 vCPUs (Intel Xeon), summing to 5.6 min.", "BoltzTraP2, band interpolation and Boltzmann transport, 4 runs (13 atoms, 7 bands): from 3 s (40 irreducible k-points) to 8 s (572 irreducible k-points) on 4 vCPUs (Intel Xeon), summing to 23 s.", "Together these used 96 vCPU-minutes."]}}